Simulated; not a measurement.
{"formula": "Na5BaTaP4", "space_group": "Cc", "property": "electric field gradients and quadrupole couplings", "method": {"name": "r²SCAN+rVV10", "program": "dft", "known_error": "In our tests on 74 crystals, 83 quadrupole couplings of various elements lay typically 10% from the measured ones, and within 25% four times in five, though small ones can be far off."}, "notes": ["The gradients are for atoms at rest. Vzz is the tensor's principal value of largest size. A coupling is the size of eQVzz/h, for the isotope's tabulated quadrupole moment Q (Stone, IAEA, INDC(NDS)-0833, 2021). A site's number counts its element's sites in the structure's order.", "Spin–orbit coupling is left out, which can move the gradients at and beside Ta. In our tests it moved some heavy elements' by next to nothing, and Bi's in Bi₂Se₃ by over half.", "The remaining notes are on the crystal's structure and ground state.", "The gap in r²SCAN+rVV10 is typically 20 to 30% too narrow, by our tests."], "caution": "Some of these results are doubtful; see the notes after them.", "values": {"sites": {"Na1": {"Vzz_1e21_V_per_m2": -0.69, "asymmetry": 0.14, "Vzz_axis": "at 32° to its shortest bond (to P)", "isotope": "23Na", "quadrupole_coupling_size_MHz": 1.73, "highest_NQR_line_MHz": 0.868}, "Na2": {"Vzz_1e21_V_per_m2": 0.91, "asymmetry": 0.21, "Vzz_axis": "at 88° to its shortest bond (to P)", "isotope": "23Na", "quadrupole_coupling_size_MHz": 2.29, "highest_NQR_line_MHz": 1.16}, "Na3": {"Vzz_1e21_V_per_m2": -0.6, "asymmetry": 0.83, "Vzz_axis": "at 16° to its shortest bond (to P)", "isotope": "23Na", "quadrupole_coupling_size_MHz": 1.52, "highest_NQR_line_MHz": 0.84}, "Na4": {"Vzz_1e21_V_per_m2": 0.92, "asymmetry": 0.35, "Vzz_axis": "at 77° to its shortest bond (to P)", "isotope": "23Na", "quadrupole_coupling_size_MHz": 2.31, "highest_NQR_line_MHz": 1.18}, "Na5": {"Vzz_1e21_V_per_m2": -0.65, "asymmetry": 0.44, "Vzz_axis": "at 30° to its shortest bond (to P)", "isotope": "23Na", "quadrupole_coupling_size_MHz": 1.63, "highest_NQR_line_MHz": 0.838}, "Ba": {"Vzz_1e21_V_per_m2": -9.97, "asymmetry": 0.38, "isotope": "137Ba", "quadrupole_coupling_size_MHz": 56.9, "highest_NQR_line_MHz": 29.1}, "Ta": {"Vzz_1e21_V_per_m2": -5.17, "asymmetry": 0.17, "isotope": "181Ta", "quadrupole_coupling_size_MHz": 396, "highest_NQR_line_MHz": 84.6}, "P1": {"Vzz_1e21_V_per_m2": 2.1, "asymmetry": 0.44}, "P2": {"Vzz_1e21_V_per_m2": -2.86, "asymmetry": 0.68}, "P3": {"Vzz_1e21_V_per_m2": -2.61, "asymmetry": 0.86}, "P4": {"Vzz_1e21_V_per_m2": -3.85, "asymmetry": 0.39}}}, "structure": {"cell": {"a": 9.385, "b": 16.021, "c": 7.536, "beta": 90.95}, "sites": [["Na", "4a", 0, 0.0303, 0], ["Na", "4a", 0.0152, 0.3628, 0.6571], ["Na", "4a", 0.2295, 0.4321, 0.1684], ["Na", "4a", 0.2907, 0.0701, 0.6555], ["Na", "4a", 0.3045, 0.2705, 0.4906], ["Ba", "4a", 0.2066, 0.2324, 0.9868], ["Ta", "4a", 0.0122, 0.1637, 0.3851], ["P", "4a", 0.0109, 0.3077, 0.2865], ["P", "4a", 0.2218, 0.0946, 0.2892], ["P", "4a", 0.3011, 0.404, 0.7765], ["P", "4a", 0.4989, 0.3365, 0.2001]], "relaxed_in": "r²SCAN+rVV10", "starting_structure": "a guess, made by putting other elements into another crystal's structure, and relaxing or resizing it with learned potentials"}, "ground_state": {"method": "r²SCAN+rVV10", "program": "dft", "energy_above_hull_meV_per_atom": 21, "magnetic_order": "none"}, "notes_on_the_results": {"notes": ["Where the asymmetry is near 1, Vzz's sign and axis say little."]}, "run_times": {"this_property": ["r²SCAN+rVV10 single point with electric field gradients (22 atoms, 80 k-points): 20 s on 16 vCPUs (Intel Xeon)."]}}